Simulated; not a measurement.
{"property": "core-level binding energies and their shifts (XPS)", "surface": "bare TiC(100)", "species": "The face's own top atoms, with nothing added.", "structure_from": "r²SCAN+rVV10 in our DFT code relaxed it.", "series": ["Core levels of the bare (100) faces of cubic nitrides and carbides, changing the compound"], "slab": "The slab was cut from the bulk crystal, with 4 atomic layers. The lowest 2 are held at the bulk's places. Here its cell has 52 Ti and 52 C in all, on 1.21 nm².", "definition": "A binding energy is the energy that takes one electron out of that atom's core shell, with the other electrons relaxed and the nuclei held, as in the main line of an X-ray photoelectron spectrum (XPS). It counts from the Fermi level. For a shift from a gas, the clean face's work function is added. A shift is this line less the other, so that a positive one is a higher binding energy. Its initial-state part is the change in the depth of the shell's Kohn–Sham level without a hole, and its final-state part is the rest, which is negative where the hole is better screened. Satellites, multiplets and vibrations are left out.", "method": "Plane-wave PAW DFT in VASP 6.6.1, in r²SCAN, RPBE and PBEsol, all on that one structure, with a cutoff of 450 eV, real-space projectors, Gaussian smearing of 0.15 eV, a Γ-centred 3×3 mesh, and the Coulomb kernel cut off across the vacuum. The PAW files are Ti_sv and C. Each energy is the difference of two self-consistent total energies, with and without the hole (ΔSCF). The hole is spherical and has no spin, and the rest of the core is frozen. The runs have no spin. The electron goes to the Fermi level. Our own classical correction, for a charge and its mirror image with the calculated dipole, takes out the repulsion of the hole's periodic images. Charges are Bader's, from critic2, and count the hole's own. They're only a rough guide to a shift, since a hole makes its atom's basin swell, and the border between two atoms of one element moves easily. A bond here is a distance within about 0.4 Å of the sum of two covalent radii.", "scale": "The calculation gives only differences, so each functional is made to match one measured line of each element, which no shift depends on: C 1s at 290.84 eV in CH4 gas (as given by Wang and Chong, 2025); Ti 2p3/2 at 453.8 eV from the Fermi level in titanium (as given by the X-Ray Data Booklet).", "known_errors": "Our lab check was on faces of metals, clean and with atoms or small molecules. r²SCAN missed 19 measured shifts of the substrate's own top atoms by 0.07 eV on average, or 20% of their mean size (RPBE by 0.06 eV and PBEsol by 0.06 eV), and by 0.1 at most, and had the right sign in 15 of the 15 of 0.2 eV or more. It missed 34 binding energies by 0.20 eV on average, or 0.05% (RPBE by 0.26 eV and PBEsol by 0.27 eV), and by 0.7 at most. In a change of those from one species or surface to another it missed by 0.29 eV, or 23% of the changes' mean size. That met our own marks. It had no case like this one, with such a species on this sort of substrate, so these values' errors may be larger. The scale of Ti is set in a metallic crystal, and carries over to other materials less well. On such scales r²SCAN's binding energies of gases were off from measurements by -0.1 to +0.1 eV for Sn, -1.2 to -0.3 eV for Ti, -1.1 to -0.3 eV for Cr, +0.3 to +0.4 eV for Fe and +0.2 to +0.9 eV for Co (at most 0.3%), and no other element was tested. A distance between such a line and another element's has that error too, and shifts between like compounds should be surer. On the molecules by which we chose the PAW files, r²SCAN's shifts differed on average from those of all-electron PySCF, whose whole core relaxes, by 0.05 eV for C (1%; 10 molecules; 0.03 eV in the final-state part alone) and 0.09 eV for Ti (3%; 3 molecules; 0.10 eV in the final-state part alone). In tests on Al, Cu or Ru, a line moved by 0.02 eV on average and 0.07 at most with the holes twice as far apart, at the same coverage (6 holes, in PBEsol); by 0.01 eV on average and 0.02 at most with a finer k-mesh (6 holes, in PBEsol); by 0.04 eV on average and 0.14 at most with a cutoff of 600 eV and exact projectors (6 holes, in r²SCAN). At the top of a tall species the holes' distance moved one by 0.11 eV. No thicker slab of a metal was tested. A line also depends on its structure: bonds 0.02 Å shorter moved one molecule's Hf 4f by 0.22 eV.", "substrate": {"about": "Its own lines are of a hole in a supercell of 128 atoms of the bulk crystal, at the slab's calculated lattice. The scales' crystals have lattices of their own, so even a pure metal's line can differ a little from the one that sets its scale.", "binding_energy_eV": {"Ti 2p3/2": {"r²SCAN": 454.34, "RPBE": 454.32, "PBEsol": 454.27}, "C 1s": {"r²SCAN": 281.57, "RPBE": 281.82, "PBEsol": 282.08}}, "clean_face's_work_function_eV": {"r²SCAN": 4.41, "RPBE": 4.2, "PBEsol": 4.46}}, "lines": [{"line": "C 1s", "atom": "C1", "which_is": "C bonded to 5 Ti", "atoms_like_it_with_itself": 13, "bond_lengths_ang": {"Ti": [2.16, 2.16, 2.16, 2.16, 2.2]}, "height_over_the_clean_face's_outermost_heavy_atom_ang": 0.0, "binding_energy_eV": {"r²SCAN": 281.37, "RPBE": 281.6, "PBEsol": 281.87}, "shifts": [{"from": "the substrate's own line", "eV": {"r²SCAN": -0.2, "RPBE": -0.22, "PBEsol": -0.21}, "initial-state_part_in_r²SCAN_eV": -0.06, "final-state_part_in_r²SCAN_eV": -0.14}], "in_r²SCAN": {"bader_charge_without_and_with_the_hole_e": [-1.7, -1.71], "correction_for_the_hole's_images_already_included_eV": 0.0}}, {"line": "Ti 2p3/2", "atom": "Ti2", "which_is": "Ti bonded to 5 C", "atoms_like_it_with_itself": 13, "bond_lengths_ang": {"C": [2.08, 2.16, 2.16, 2.16, 2.16]}, "height_over_the_clean_face's_outermost_heavy_atom_ang": -0.1, "binding_energy_eV": {"r²SCAN": 454.16, "RPBE": 454.14, "PBEsol": 454.09}, "shifts": [{"from": "the substrate's own line", "eV": {"r²SCAN": -0.18, "RPBE": -0.18, "PBEsol": -0.18}, "initial-state_part_in_r²SCAN_eV": -0.03, "final-state_part_in_r²SCAN_eV": -0.15}], "in_r²SCAN": {"bader_charge_without_and_with_the_hole_e": [1.74, 1.42], "correction_for_the_hole's_images_already_included_eV": 0.0}}, {"line": "C 1s", "atom": "C3", "which_is": "C bonded to 6 Ti", "atoms_like_it_with_itself": 13, "bond_lengths_ang": {"Ti": [2.08, 2.16, 2.16, 2.16, 2.16, 2.16]}, "height_over_the_clean_face's_outermost_heavy_atom_ang": -2.2, "binding_energy_eV": {"r²SCAN": 281.57, "RPBE": 281.81, "PBEsol": 282.06}, "shifts": [{"from": "the substrate's own line", "eV": {"r²SCAN": 0.0, "RPBE": -0.01, "PBEsol": -0.02}, "initial-state_part_in_r²SCAN_eV": -0.1, "final-state_part_in_r²SCAN_eV": 0.1}], "in_r²SCAN": {"bader_charge_without_and_with_the_hole_e": [-1.78, -1.75], "correction_for_the_hole's_images_already_included_eV": 0.0}}, {"line": "Ti 2p3/2", "atom": "Ti4", "which_is": "Ti bonded to 6 C", "atoms_like_it_with_itself": 13, "bond_lengths_ang": {"C": [2.14, 2.16, 2.16, 2.16, 2.16, 2.2]}, "height_over_the_clean_face's_outermost_heavy_atom_ang": -2.2, "binding_energy_eV": {"r²SCAN": 454.36, "RPBE": 454.34, "PBEsol": 454.29}, "shifts": [{"from": "the substrate's own line", "eV": {"r²SCAN": 0.02, "RPBE": 0.02, "PBEsol": 0.02}, "initial-state_part_in_r²SCAN_eV": 0.02, "final-state_part_in_r²SCAN_eV": 0.0}], "in_r²SCAN": {"bader_charge_without_and_with_the_hole_e": [1.75, 1.44], "correction_for_the_hole's_images_already_included_eV": 0.0}}], "agreement_of_the_functionals": {"shifts_whose_sign_they_agree_on": 2, "shifts_whose_sign_they_disagree_on": 0, "other_shifts_within_0.1_eV_of_zero_in_one_or_more": 2, "their_mean_span": "0.01 eV, or 9% of the shifts' mean size"}, "structure": {"about": "In Å, with z along the outward normal. The atoms with lines are numbered, and the slab's nearest atoms follow.", "cell_ang": [[11.016, 0.0, 0.0], [0.0, 11.016, 0.0], [0.0, 0.0, 17.0]], "atoms": ["C1 0.00 0.00 0.00", "Ti2 0.42 -2.12 -0.10", "C3 -2.12 -0.42 -2.18", "Ti4 -4.24 -0.85 -2.20", "C 0.42 -2.12 -2.18", "Ti -2.12 -0.42 -0.10", "C -4.24 -0.85 -4.34", "Ti -2.12 -0.42 -4.34", "Ti 0.00 0.00 -2.20", "Ti -1.70 -2.54 -2.20", "Ti -2.54 1.69 -2.20", "C -6.36 -1.27 -2.18", "C -3.81 -2.97 -2.18", "C -4.66 1.27 -2.18", "Ti 2.12 0.42 -0.10", "Ti -0.42 2.12 -0.10", "C -1.70 -2.54 0.00", "C 0.85 -4.24 0.00", "C 2.54 -1.70 0.00", "C -4.24 -0.85 0.00", "Ti 0.85 -4.24 -2.20", "Ti 2.54 -1.70 -2.20", "Ti -3.81 -2.97 -0.10", "Ti -4.66 1.27 -0.10", "Ti -6.36 -1.27 -0.10", "Ti -6.36 -1.27 -4.34", "Ti -3.81 -2.97 -4.34", "Ti -4.66 1.27 -4.34"]}, "run_times": ["the ground state of a slab in VASP, in PBEsol and then RPBE and then r²SCAN (104 atoms): 1,099 s on 16 vCPUs (AMD EPYC).", "a core hole of a slab in VASP, in PBEsol and then RPBE and then r²SCAN, 4 runs (104 atoms): 1,226 to 1,909 s each on 16 vCPUs (AMD EPYC, Intel Xeon).", "the ground state of a crystal in VASP, in PBEsol and then RPBE and then r²SCAN (128 atoms): 4,393 s on 16 vCPUs (AMD EPYC).", "a core hole of a crystal in VASP, in PBEsol and then RPBE and then r²SCAN, 2 runs (128 atoms): 5,801 to 8,215 s each on 16 vCPUs (AMD EPYC)."]}